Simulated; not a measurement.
{"formula": "Y3MnPd12", "space_group": "P4/mmm", "property": "altermagnetism and spin splitting", "method": {"name": "r²SCAN", "program": "dft", "known_error": "Its classing of a given order agreed with a second analysis for all 137 antiferromagnets in our tests, so it is as sure as the calculated order and structure."}, "notes": ["The remaining notes are on the crystal's structure and ground state.", "r²SCAN can give a metal moments that are too large, or that the real one lacks, and can choose the wrong order."], "caution": "The crystal's structure or ground state is in some doubt; see the notes after the results.", "structure": {"cell": {"a": 4.069, "c": 16.053}, "sites": [["Y", "1a", 0, 0, 0], ["Y", "2g", 0, 0, 0.2569], ["Mn", "1b", 0, 0, 0.5], ["Pd", "1c", 0.5, 0.5, 0], ["Pd", "1d", 0.5, 0.5, 0.5], ["Pd", "2h", 0.5, 0.5, 0.2563], ["Pd", "4i", 0, 0.5, 0.1282], ["Pd", "4i", 0, 0.5, 0.3852]], "relaxed_in": "r²SCAN", "starting_structure": "a calculated one from the Alexandria database"}, "values": {"is_altermagnet": false, "largest_spin_moment_within_a_sphere_μB": 4.21}, "ground_state": {"method": "r²SCAN", "program": "dft", "energy_above_hull_meV_per_atom": 15, "magnetic_order": "antiferromagnetic", "kind_of_order_is_decided_in_this_method": false}, "notes_on_the_results": {"notes": ["In the calculated order, spins are parallel out to 14.67 Å, and opposed in all of the Mn–Mn pairs at 16.05 Å and in none at 16.28 Å. The real crystal's pattern can be another.", "It isn't an altermagnet, since a translation takes one spin's atoms to the other's, which makes the two spins' bands the same at every k-point. None of the orders that were searched is one.", "The remaining notes are on the crystal's structure and ground state.", "The magnetic order is undecided, since the lowest states are too close to rank with confidence."]}}